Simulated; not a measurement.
{"formula": "Ba2Zn(BO3)2", "space_group": "R-3m", "property": "electric field gradients and quadrupole couplings", "method": {"name": "r²SCAN", "program": "dft", "known_error": "In our tests on 74 crystals, 83 quadrupole couplings of various elements lay typically 10% from the measured ones, and within 25% four times in five, though small ones can be far off."}, "notes": ["The gradients are for atoms at rest. Vzz is the tensor's principal value of largest size. A coupling is the size of eQVzz/h, for the isotope's tabulated quadrupole moment Q (Stone, IAEA, INDC(NDS)-0833, 2021).", "The remaining notes are on the crystal's structure and ground state.", "The gap in r²SCAN is typically 20 to 30% too narrow, by our tests."], "caution": "The crystal's structure or ground state is in some doubt; see the notes after the results.", "structure": {"cell": {"a": 5.361, "c": 16.569}, "sites": [["Ba", "6c", 0, 0, 0.2239], ["Zn", "3a", 0, 0, 0], ["B", "6c", 0, 0, 0.4107], ["O", "18h", 0.1493, 0.8507, 0.5893]], "relaxed_in": "r²SCAN", "starting_structure": "a calculated one from the Open Quantum Materials Database"}, "values": {"sites": {"Ba": {"Vzz_1e21_V_per_m2": 18.8, "asymmetry": 0.0, "isotope": "137Ba", "quadrupole_coupling_size_MHz": 107, "highest_NQR_line_MHz": 53.6}, "Zn": {"Vzz_1e21_V_per_m2": 0.67, "asymmetry": 0.0, "isotope": "67Zn", "quadrupole_coupling_size_MHz": 1.98, "highest_NQR_line_MHz": 0.594}, "B": {"Vzz_1e21_V_per_m2": 2.6, "asymmetry": 0.0, "Vzz_axis": "along c", "isotope": "11B", "quadrupole_coupling_size_MHz": 2.55, "highest_NQR_line_MHz": 1.28}, "O": {"Vzz_1e21_V_per_m2": -7.38, "asymmetry": 0.71, "isotope": "17O", "quadrupole_coupling_size_MHz": 4.57, "highest_NQR_line_MHz": 1.27}}}, "ground_state": {"method": "r²SCAN", "program": "dft", "energy_above_hull_meV_per_atom": 22, "magnetic_order": "none"}, "notes_on_the_results": {"notes": ["By Löwdin's projections, B's p orbital along the axis of Vzz holds 0.56 electrons, and the two across it 0.65 each on average. These counts move charge from anions to cations, so they compare only between sites with like neighbours, and to about 0.03 electron. In our tests an imbalance of under 0.2 electron followed the gradient poorly.", "The remaining notes are on the crystal's structure and ground state.", "The crystal lies 22 meV per atom above another structure of this formula, in space group Pca2_1."]}, "run_times": {"this_property": ["r²SCAN single point with electric field gradients (11 atoms, 320 k-points): 8 s on 4 vCPUs (AMD EPYC).", "r²SCAN single point (11 atoms, 320 k-points): 11 s on 4 vCPUs (AMD EPYC).", "Together these used 76 vCPU-seconds."]}}